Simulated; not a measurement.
{"material": "amorphous Be₀.₉Ta₀.₁O₁.₁₅ on 4H-SiC", "family": "amorphous insulators on GaN and silicon carbide", "design": {"channel": "4H-SiC", "host": "Be", "guest": "Ta", "share": 0.1, "nitrogen": 0}, "what": "one cell of amorphous Be₀.₉Ta₀.₁O₁.₁₅", "formula": "Be59Ta6O74", "method": "Quenched from the melt with the learned potential PET-MAD, which also gave the vibrations, and relaxed with its cell in r²SCAN (our DFT code). The gap with vibrations is from one snapshot, so its difference from the gap at rest is noisy. A gap is at Γ. It passes over one filled level for every 20 anions, and up to as many empty ones that are spread over fewer than ten atoms. The optical permittivity is from r²SCAN in VASP.", "check_against_measurements": {"summary": "Barriers for holes were compared with 18 photoemission values from three groups, mostly of simple oxides on GaN. A change of insulator within one group's values was 0.63 eV off, against 1.03 eV for predicting no change, but among the metal oxides alone it was hardly better than predicting no change. Barriers for electrons failed the same check (1.6 eV off, no better than no change), and oxynitrides, the interface's own dipole and the other properties are unchecked.", "properties": {"barrier for holes": {"bar": "missed, with an error in a change of 0.63 eV, where 0.5 was allowed and predicting no change gives 1.03", "least_change_taken_as_resolved": "0.65 eV"}}, "failed": {"barrier for electrons": "an error in a change of 1.63 eV, against a bar of 0.50 and 1.60 for predicting no change"}}, "known_limit": "Against 12 measured cases on GaN and SiC, ten of this method's conduction edges were within about 0.8 eV, as often high as low. MgO's was about 3 eV too low, and that of an oxide of Al and Ti 1.5 eV too high. So a change in the barrier for electrons between insulators was no better than predicting none.", "caveats": ["By our own rule, a cell is partly crystallised if its cations' strongest Bragg peak is over half a perfect crystal's. Glassy ones have 0.15 to 0.4 of it, and some lie between.", "The hybrid's gaps of these glasses can miss those of real films by about 2 eV either way. Silica's is 9.9 eV against a measured 8.9 (Afanas'ev and Stesmans, 2000), and MgO's barriers on GaN are 2.3 eV for holes and 0.1 for electrons, against a measured 1.2 and 2.8 (Supardan and colleagues, 2019)."], "quench_ps": 15.3, "partly_crystallised": false, "density_g_cm3": 3.531, "optical_permittivity_zz": 2.878, "gap_ev": {"r2scan": 5.307, "hse06": 6.493, "dielectric_dependent_pbe0": 8.227, "dielectric_dependent_pbe0_with_vibrations": 7.818}, "cations": {"Be": {"anions_around": 3.593, "median_bond_angstrom": 1.609}, "Ta": {"anions_around": 5.5, "median_bond_angstrom": 1.959}}, "largest_force_left_ev_angstrom": 0.033, "structure_from_learned_potential": {"lattice_angstrom": [[10.98, 0.0, 0.0], [0.0, 10.98, 0.0], [0.0, 0.0, 10.98]], "sites_fractional": [["O", 0.9419, 0.3791, 0.6117], ["O", 0.6615, 0.0142, 0.2575], ["Be", 0.8674, 0.4878, 0.1745], ["Be", 0.0397, 0.395, 0.5129], ["Be", 0.444, 0.2488, 0.717], ["Be", 0.3973, 0.634, 0.87], ["O", 0.262, 0.0761, 0.3999], ["Be", 0.5244, 0.1549, 0.1675], ["Be", 0.8106, 0.4361, 0.5937], ["O", 0.1569, 0.3549, 0.1882], ["O", 0.015, 0.4509, 0.3884], ["O", 0.745, 0.1829, 0.6841], ["O", 0.5274, 0.5678, 0.893], ["Be", 0.1272, 0.9457, 0.8634], ["O", 0.2256, 0.1277, 0.1034], ["Be", 0.1497, 0.2337, 0.8915], ["O", 0.0886, 0.9136, 0.3865], ["O", 0.1254, 0.6781, 0.3678], ["Be", 0.4783, 0.0142, 0.6945], ["Ta", 0.3621, 0.7463, 0.1348], ["Be", 0.4887, 0.6544, 0.6355], ["O", 0.6035, 0.4095, 0.0758], ["O", 0.5543, 0.1667, 0.034], ["Be", 0.1531, 0.1858, 0.4725], ["O", 0.614, 0.1324, 0.4681], ["Be", 0.0737, 0.7477, 0.715], ["O", 0.7925, 0.2265, 0.0519], ["O", 0.9652, 0.5974, 0.208], ["O", 0.8212, 0.5868, 0.5923], ["Be", 0.4875, 0.4485, 0.1501], ["Be", 0.6714, 0.2273, 0.5653], ["O", 0.7736, 0.8036, 0.1964], ["Be", 0.102, 0.1123, 0.7223], ["O", 0.1026, 0.2663, 0.7562], ["Be", 0.0422, 0.3719, 0.2741], ["O", 0.6014, 0.9558, 0.637], ["O", 0.6504, 0.317, 0.8809], ["Be", 0.2642, 0.2695, 0.0984], ["O", 0.6199, 0.6891, 0.6895], ["Be", 0.5424, 0.0091, 0.5061], ["Be", 0.396, 0.8789, 0.8992], ["O", 0.2787, 0.5463, 0.8633], ["O", 0.545, 0.2775, 0.6239], ["O", 0.2836, 0.4874, 0.3606], ["O", 0.277, 0.8605, 0.5385], ["O", 0.3828, 0.7549, 0.9583], ["Be", 0.273, 0.4077, 0.2445], ["Be", 0.5944, 0.412, 0.6039], ["O", 0.0504, 0.1556, 0.3774], ["Be", 0.7219, 0.5944, 0.7102], ["Be", 0.0158, 0.8486, 0.0517], ["Be", 0.9985, 0.9076, 0.2846], ["O", 0.4299, 0.0566, 0.2062], ["Be", 0.7453, 0.3011, 0.7753], ["O", 0.2185, 0.6473, 0.1665], ["Be", 0.1315, 0.0399, 0.365], ["Be", 0.3296, 0.0492, 0.8345], ["Be", 0.6664, 0.1433, 0.3274], ["O", 0.4201, 0.0745, 0.5735], ["Be", 0.7691, 0.346, 0.3683], ["O", 0.7198, 0.3581, 0.5011], ["O", 0.0409, 0.7666, 0.5766], ["O", 0.387, 0.0037, 0.9686], ["Ta", 0.9457, 0.592, 0.9182], ["Ta", 0.3306, 0.4296, 0.5257], ["O", 0.9002, 0.7068, 0.3814], ["O", 0.699, 0.4411, 0.7029], ["O", 0.9656, 0.7422, 0.9792], ["Be", 0.0551, 0.3527, 0.0731], ["Be", 0.7785, 0.9438, 0.2325], ["Be", 0.0907, 0.6884, 0.2142], ["Be", 0.8909, 0.7271, 0.2316], ["O", 0.1903, 0.0791, 0.8391], ["O", 0.9431, 0.3558, 0.1719], ["Be", 0.8958, 0.243, 0.9568], ["Be", 0.4808, 0.1095, 0.9392], ["O", 0.4083, 0.2895, 0.431], ["Ta", 0.6646, 0.4843, 0.9303], ["O", 0.8077, 0.2159, 0.3159], ["Ta", 0.8675, 0.7408, 0.5453], ["Be", 0.2703, 0.5862, 0.731], ["Be", 0.6181, 0.8118, 0.6135], ["Be", 0.9104, 0.1101, 0.3643], ["O", 0.0682, 0.9615, 0.9921], ["O", 0.3723, 0.7075, 0.333], ["O", 0.0648, 0.4685, 0.9764], ["O", 0.0148, 0.8104, 0.1875], ["Be", 0.6437, 0.7601, 0.2107], ["Be", 0.6082, 0.7325, 0.4346], ["Be", 0.3944, 0.8129, 0.4473], ["Be", 0.0026, 0.5915, 0.3553], ["O", 0.33, 0.3163, 0.673], ["O", 0.7724, 0.4597, 0.2851], ["O", 0.4689, 0.9382, 0.3911], ["Be", 0.3228, 0.0218, 0.1085], ["Be", 0.3745, 0.0324, 0.333], ["O", 0.8343, 0.8556, 0.6786], ["O", 0.4501, 0.1341, 0.8009], ["Be", 0.25, 0.627, 0.325], ["O", 0.1629, 0.8398, 0.7739], ["Be", 0.2061, 0.4517, 0.9317], ["O", 0.369, 0.6901, 0.7208], ["O", 0.4989, 0.7483, 0.5217], ["Be", 0.533, 0.9514, 0.25], ["Be", 0.2952, 0.8249, 0.6921], ["O", 0.0353, 0.2159, 0.9934], ["O", 0.1809, 0.1147, 0.602], ["O", 0.4819, 0.5059, 0.5776], ["O", 0.8157, 0.5167, 0.0387], ["O", 0.2804, 0.8919, 0.1557], ["Be", 0.6528, 0.5194, 0.3043], ["O", 0.9702, 0.0598, 0.7314], ["Be", 0.106, 0.0927, 0.0387], ["O", 0.7112, 0.8046, 0.4896], ["O", 0.902, 0.0034, 0.2627], ["Be", 0.2015, 0.2622, 0.6503], ["Be", 0.6541, 0.2652, 0.0196], ["O", 0.2294, 0.5378, 0.6068], ["O", 0.5789, 0.2363, 0.2638], ["O", 0.3816, 0.9248, 0.7632], ["Be", 0.4757, 0.6023, 0.2898], ["Be", 0.2841, 0.0224, 0.5385], ["Ta", 0.827, 0.0286, 0.6511], ["O", 0.3802, 0.3442, 0.1786], ["O", 0.7854, 0.597, 0.8398], ["O", 0.2435, 0.3175, 0.9614], ["O", 0.8779, 0.312, 0.8349], ["O", 0.6166, 0.6602, 0.3138], ["O", 0.5255, 0.4631, 0.3089], ["O", 0.8641, 0.0505, 0.4948], ["O", 0.5255, 0.8271, 0.1739], ["Be", 0.8404, 0.2557, 0.1791], ["O", 0.1645, 0.322, 0.5195], ["Be", 0.4816, 0.1985, 0.5127], ["Be", 0.9738, 0.3219, 0.7345], ["Be", 0.4783, 0.324, 0.3081], ["O", 0.4523, 0.5888, 0.1449], ["Be", 0.1349, 0.8031, 0.4654], ["O", 0.0257, 0.6276, 0.7726]]}, "structure_after_r2scan": {"lattice_angstrom": [[10.993, 0.06, 0.049], [0.06, 10.839, -0.073], [0.049, -0.073, 11.059]], "sites_fractional": [["O", 0.9414, 0.3767, 0.6126], ["O", 0.6617, 0.0113, 0.258], ["Be", 0.8677, 0.4857, 0.1741], ["Be", 0.0376, 0.3928, 0.5126], ["Be", 0.4425, 0.2512, 0.7181], ["Be", 0.3978, 0.6333, 0.8689], ["O", 0.2617, 0.0789, 0.4003], ["Be", 0.5247, 0.1545, 0.1672], ["Be", 0.8101, 0.4349, 0.5948], ["O", 0.1566, 0.3568, 0.1875], ["O", 0.0117, 0.4475, 0.3892], ["O", 0.7469, 0.185, 0.6826], ["O", 0.527, 0.5655, 0.8914], ["Be", 0.1252, 0.9451, 0.8626], ["O", 0.2233, 0.1279, 0.1053], ["Be", 0.1499, 0.2337, 0.8912], ["O", 0.0907, 0.9152, 0.3849], ["O", 0.1248, 0.6769, 0.3662], ["Be", 0.4757, 0.0148, 0.6946], ["Ta", 0.3626, 0.7457, 0.1334], ["Be", 0.4891, 0.6554, 0.6356], ["O", 0.6046, 0.4078, 0.0754], ["O", 0.5554, 0.164, 0.034], ["Be", 0.1551, 0.1863, 0.4715], ["O", 0.6148, 0.1317, 0.4689], ["Be", 0.0709, 0.7463, 0.7123], ["O", 0.7933, 0.2244, 0.0512], ["O", 0.9674, 0.5938, 0.2083], ["O", 0.8211, 0.5862, 0.5942], ["Be", 0.4879, 0.4459, 0.1496], ["Be", 0.672, 0.2277, 0.5654], ["O", 0.7748, 0.8, 0.1935], ["Be", 0.103, 0.1137, 0.7226], ["O", 0.1036, 0.2695, 0.7573], ["Be", 0.0412, 0.3653, 0.2753], ["O", 0.5984, 0.9569, 0.6377], ["O", 0.651, 0.3127, 0.8804], ["Be", 0.2638, 0.2697, 0.0974], ["O", 0.6191, 0.6907, 0.6891], ["Be", 0.5421, 0.0085, 0.5068], ["Be", 0.3953, 0.8792, 0.8982], ["O", 0.279, 0.5454, 0.862], ["O", 0.5452, 0.2783, 0.6264], ["O", 0.2829, 0.4869, 0.3612], ["O", 0.2766, 0.8615, 0.5389], ["O", 0.3827, 0.7551, 0.9579], ["Be", 0.2725, 0.4078, 0.2443], ["Be", 0.5928, 0.4141, 0.6083], ["O", 0.0513, 0.1604, 0.375], ["Be", 0.7212, 0.5963, 0.713], ["Be", 0.0164, 0.8477, 0.0527], ["Be", 0.0004, 0.9057, 0.2849], ["O", 0.4297, 0.0571, 0.2067], ["Be", 0.7466, 0.3019, 0.7754], ["O", 0.2215, 0.6431, 0.1664], ["Be", 0.1333, 0.0423, 0.3597], ["Be", 0.3285, 0.051, 0.8356], ["Be", 0.6664, 0.1419, 0.3283], ["O", 0.4189, 0.076, 0.5744], ["Be", 0.7706, 0.3469, 0.3696], ["O", 0.72, 0.359, 0.5018], ["O", 0.0399, 0.7658, 0.5744], ["O", 0.3862, 0.0051, 0.9689], ["Ta", 0.9439, 0.5911, 0.9173], ["Ta", 0.3291, 0.4322, 0.5254], ["O", 0.8994, 0.7073, 0.3805], ["O", 0.6987, 0.4413, 0.7054], ["O", 0.9625, 0.7427, 0.9802], ["Be", 0.0553, 0.354, 0.0736], ["Be", 0.7797, 0.9413, 0.2318], ["Be", 0.0925, 0.6843, 0.2135], ["Be", 0.8923, 0.725, 0.2308], ["O", 0.1891, 0.0794, 0.8392], ["O", 0.9433, 0.3519, 0.1721], ["Be", 0.8966, 0.2448, 0.9568], ["Be", 0.4793, 0.1118, 0.9388], ["O", 0.4109, 0.2895, 0.4325], ["Ta", 0.6647, 0.4826, 0.9304], ["O", 0.8078, 0.2148, 0.316], ["Ta", 0.8666, 0.7401, 0.5443], ["Be", 0.2712, 0.5876, 0.7317], ["Be", 0.6179, 0.8129, 0.6138], ["Be", 0.9116, 0.1105, 0.3639], ["O", 0.0686, 0.9605, 0.9923], ["O", 0.3715, 0.7082, 0.3329], ["O", 0.0654, 0.4686, 0.9767], ["O", 0.0174, 0.8081, 0.1868], ["Be", 0.6446, 0.7582, 0.208], ["Be", 0.6079, 0.7348, 0.4337], ["Be", 0.3933, 0.8129, 0.4479], ["Be", 0.0021, 0.5892, 0.3544], ["O", 0.3289, 0.3183, 0.672], ["O", 0.7723, 0.4592, 0.2847], ["O", 0.4688, 0.9386, 0.391], ["Be", 0.3227, 0.0223, 0.1093], ["Be", 0.3752, 0.034, 0.3333], ["O", 0.8337, 0.8562, 0.6788], ["O", 0.4474, 0.1372, 0.8026], ["Be", 0.2507, 0.6271, 0.3236], ["O", 0.1603, 0.8389, 0.7709], ["Be", 0.2067, 0.4513, 0.9314], ["O", 0.3703, 0.6909, 0.7222], ["O", 0.4985, 0.7485, 0.5214], ["Be", 0.5333, 0.9502, 0.2495], ["Be", 0.2938, 0.8257, 0.6914], ["O", 0.0358, 0.2169, 0.9921], ["O", 0.18, 0.1154, 0.602], ["O", 0.481, 0.5066, 0.5801], ["O", 0.8158, 0.5153, 0.0391], ["O", 0.2794, 0.8926, 0.1573], ["Be", 0.6521, 0.5193, 0.3034], ["O", 0.9717, 0.0617, 0.7322], ["Be", 0.1052, 0.093, 0.0394], ["O", 0.7101, 0.806, 0.4906], ["O", 0.9023, 0.0013, 0.2636], ["Be", 0.2013, 0.2644, 0.6499], ["Be", 0.655, 0.2629, 0.0185], ["O", 0.2288, 0.5444, 0.607], ["O", 0.5796, 0.235, 0.2642], ["O", 0.3798, 0.9253, 0.7637], ["Be", 0.4761, 0.6047, 0.289], ["Be", 0.2836, 0.0224, 0.5385], ["Ta", 0.8312, 0.0304, 0.6498], ["O", 0.3804, 0.3432, 0.1781], ["O", 0.7826, 0.5995, 0.8424], ["O", 0.2456, 0.316, 0.9608], ["O", 0.8781, 0.3165, 0.8366], ["O", 0.6161, 0.6621, 0.3128], ["O", 0.5251, 0.4641, 0.3097], ["O", 0.87, 0.0498, 0.4946], ["O", 0.5261, 0.8257, 0.1719], ["Be", 0.8391, 0.2532, 0.1786], ["O", 0.1651, 0.3239, 0.5203], ["Be", 0.4823, 0.1997, 0.5153], ["Be", 0.9745, 0.3241, 0.7358], ["Be", 0.4797, 0.3243, 0.3107], ["O", 0.4554, 0.5882, 0.145], ["Be", 0.1334, 0.8031, 0.4644], ["O", 0.0235, 0.6269, 0.7722]]}, "run_times": ["r²SCAN and HSE06 on the channel's crystal in our DFT code (8 atoms): 8 s on 16 vCPUs (Intel Xeon).", "melt, quench and vibrations of the glass with PET-MAD, 6 runs (139 atoms): 3,179 to 5,063 s each on 4 vCPUs (AMD EPYC).", "r²SCAN relaxation of the glass in our DFT code, 6 runs (139 atoms): 66 to 471 s each on 16 vCPUs (AMD EPYC, Intel Xeon).", "levels of the glass in our DFT code, once with HSE06 and twice with dielectric-dependent PBE0, 6 runs (139 atoms): 142 to 279 s each on 16 vCPUs (AMD EPYC, Intel Xeon).", "melt and quench of the insulator on the channel with PET-MAD, 10 runs (309 atoms): 1,184 to 1,861 s each on 16 vCPUs (AMD EPYC, Intel Xeon).", "r²SCAN relaxation of the stack in our DFT code, 10 runs (405 atoms): 203 to 634 s each on 16 vCPUs (Intel Xeon)."]}